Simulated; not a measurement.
{"material": "amorphous Si₇₃Zr₂₀Ca₇ oxynitride with 42% N", "nominal_atomic_percent": {"Ca": 2.7, "N": 25.82, "O": 35.65, "Si": 28.13, "Zr": 7.71}, "how_its_cells_were_made": "The learned potential PET-MAD-S 1.6 cooled 6 melts of about 101 atoms (starting temperature 3600 to 4200 K) at 78 to 93 K/ps, with its pressure corrected to DFT's, to 45% of their starting temperature, and then to 300 K in a few ps. VASP, in r²SCAN+rVV10 without spin, then relaxed each glass's atoms and volume at 0 K. Springs kept the hot anions from pairing. So fast a quench leaves more disorder than a real glass has, and the composition may really crystallise or unmix.", "cell": "Number 5 of 6. One cell's values scatter about the glass's.", "atoms_in_the_cell": {"Ca": 3, "N": 26, "O": 36, "Si": 28, "Zr": 8}, "structure": {"method": "A learned potential's quench, last relaxed in r²SCAN+rVV10 by our DFT code.", "cubic_cell_side_angstrom": 10.959, "positions_angstrom": {"Ca": [[4.94, 4.97, 1.06], [8.42, 10.79, 10.24], [2.08, 9.59, 6.47]], "N": [[1.56, 8.44, 2.37], [9.74, 6.45, 5.21], [4.57, 8.13, 6.83], [3.5, 3.99, 5.67], [10.1, 3.97, 9.64], [8.57, 9.14, 4.03], [7.12, 6.32, 2.18], [0.68, 1.82, 2.1], [0.97, 5.15, 0.93], [2.38, 6.02, 3.48], [3.89, 7.9, 9.15], [7.91, 0.96, 3.57], [10.54, 6.53, 2.78], [6.89, 10.61, 5.9], [10.21, 10.34, 2.44], [8.7, 8.39, 6.85], [3.6, 1.28, 9.8], [1.04, 10.46, 0.43], [2.28, 2.19, 4.0], [6.52, 3.53, 2.09], [0.25, 4.24, 3.52], [5.35, 1.87, 4.39], [2.98, 10.85, 2.49], [3.97, 8.42, 3.89], [10.21, 9.43, 9.28], [6.55, 7.91, 4.87]], "O": [[6.4, 4.27, 4.81], [3.57, 10.75, 5.13], [8.11, 1.97, 6.7], [3.08, 2.42, 1.27], [4.77, 5.61, 7.97], [2.52, 0.96, 7.24], [5.03, 2.56, 7.28], [8.66, 4.49, 3.47], [6.67, 0.87, 8.72], [7.45, 9.09, 0.7], [1.11, 7.9, 10.54], [1.36, 8.2, 4.87], [9.82, 1.31, 0.36], [7.78, 6.84, 10.13], [3.48, 9.2, 0.53], [8.35, 5.64, 7.57], [1.42, 2.91, 10.08], [5.64, 10.36, 3.42], [4.34, 4.26, 3.18], [10.74, 10.22, 6.57], [5.47, 7.5, 0.33], [2.33, 6.63, 7.13], [3.15, 6.53, 0.43], [1.65, 5.73, 9.39], [8.72, 10.85, 7.84], [4.49, 6.17, 5.11], [10.66, 1.92, 4.83], [1.91, 10.01, 8.91], [4.38, 10.43, 8.14], [10.72, 6.74, 7.72], [4.07, 3.72, 10.29], [0.92, 4.27, 7.55], [10.96, 1.92, 8.05], [6.75, 3.83, 9.5], [8.74, 4.49, 0.82], [6.37, 8.93, 9.19]], "Si": [[0.41, 3.3, 8.77], [0.75, 9.43, 10.0], [2.42, 1.52, 2.45], [4.96, 8.95, 8.31], [0.96, 5.52, 2.59], [0.65, 2.61, 3.72], [3.02, 0.27, 8.63], [8.86, 10.65, 3.31], [6.85, 8.06, 10.55], [9.89, 5.4, 3.94], [10.86, 0.47, 1.32], [1.57, 6.36, 10.87], [9.31, 6.71, 6.78], [2.2, 9.69, 1.46], [5.77, 3.37, 3.58], [2.4, 7.74, 3.64], [7.72, 4.69, 2.16], [2.96, 2.59, 10.62], [7.66, 8.99, 5.54], [3.93, 7.83, 10.82], [3.82, 6.87, 7.79], [6.47, 0.58, 4.34], [1.1, 5.86, 7.88], [4.02, 10.17, 3.7], [4.95, 7.74, 5.2], [7.35, 0.64, 7.25], [9.71, 9.51, 7.7], [3.5, 5.04, 4.34]], "Zr": [[8.29, 5.02, 9.5], [5.34, 4.41, 6.45], [10.0, 1.25, 6.52], [10.49, 3.49, 0.6], [5.39, 2.41, 9.19], [6.89, 8.1, 2.71], [10.63, 8.31, 3.65], [3.55, 1.88, 5.65]]}}, "density": {"method": "The volume that VASP's r²SCAN+rVV10 gave after the learned potential's quench.", "known_error": "It was 4% from the measured density (root mean square) in 45 oxide glasses and dense films.", "g_per_cm3": 3.25}, "thermal_conductivity": {"method": "Calculated by the harmonic theory of Allen and Feldman, in r²SCAN+rVV10 without spin, by our plane-wave PAW DFT code. That relaxed the cell's atoms again at its volume, to 0.003 eV/Å, and found its force constants by perturbation theory, at 500 eV and Γ. They were interpolated to 4×4×4 wavevectors, with the long-ranged forces of the Born charges. A mode's diffusivity sums its couplings to the others by the heat flux, and we gave that sum's delta function a Gaussian's standard deviation of 1.5 meV, which is four spacings of the lower half of the modes. The modes have Bose–Einstein statistics, and the structure is frozen at every temperature. Anharmonicity, the long free paths of sound waves, any electrons' heat and a film's interfaces are left out.", "known_error": "It usually reads low, and it failed its check on films. For about 55 bulk oxide glasses at room temperature, it gave a median 0.8 of the measured value, and 0.65 to 1.1 for eight in ten. About a quarter of those were measured as diffusivities, which we multiplied by our own heat capacities. For 19 oxide and nitride films the median was 0.8 too, but that range was 0.5 to 1.6, and it predicted the changes between one laboratory's films no better than assuming none. In–Zn and In–Ga–Zn oxides read 0.45 to 0.75, and no oxide of Hf or Zr could be checked. Other temperatures are nearly unchecked, and the cold values can be much lower still, as Si₃N₄'s was at 100 K.", "at_300_k_w_per_m_k": 0.833, "along_x_y_and_z_at_300_k_w_per_m_k": [0.845, 0.822, 0.833], "by_temperature_w_per_m_k": {"100 K": 0.38, "150 K": 0.549, "200 K": 0.672, "250 K": 0.764, "300 K": 0.833, "400 K": 0.93, "500 K": 0.99, "600 K": 1.03}}, "dielectric_response": {"method": "Perturbation theory in r²SCAN+rVV10 by our DFT code, on a shifted 2×2×2 mesh, with the ions' part from the harmonic modes at Γ. One soft mode can dominate that part in a cell.", "known_error": "These weren't themselves checked against measurements. In 356 oxide cells both constants were a median 2% above those of a method in VASP, whose static constant erred by about 25% against measured oxides. That one was 1.6 to 1.8 times too high for five of nine films with much La or Zr, and only 0.4 to 0.6 of the four highest measured constants, those of Nb₂O₅, SrTa₂O₆, LaLuO₃ and a bismuth borate.", "electronic_dielectric_constant": 3.5, "static_dielectric_constant": 8.85, "mean_born_charges_e": {"Ca": 2.53, "N": -2.35, "O": -2.03, "Si": 3.26, "Zr": 4.39}}, "run_times": ["r²SCAN+rVV10 relaxation, perturbation theory with a field and Allen–Feldman sums in our DFT code (101 atoms): 387 s on 16 vCPUs (AMD EPYC)."]}